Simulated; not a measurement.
{"formula": "NdMoO4Br", "space_group": "P-1", "property": "point defect", "of": {"defect": "N on O's site", "site": ["O", "2i", 0.19, 0.4295, 0.7025]}, "method": {"name": "HSE06 supercell at one k-point, with the atoms held where r²SCAN left them after a search in PBEsol, and corrected for its size", "program": "VASP 6.6.1, with our DFT code for the band gap and the permittivities, and pydefect 0.10.1 for the correction", "known_error": "Only two deep acceptors' levels were checked, which were 0.06 and 0.13 eV deeper than measured; it binds localised holes less deeply than our study in r²SCAN, by up to 2 eV in the widest gaps."}, "notes": ["Only the nearest neighbours are listed, so longer bonds may be left out.", "In such a compound of Mo, HSE06's gap may be too wide as well as too narrow, and the levels' depths err with it.", "The remaining notes are on the crystal's structure and ground state.", "Nd is calculated as trivalent, with its 4f electrons held in the core, so their moment and levels are left out. Its PAW file is pslibrary's, regenerated with an added f projector that was set by agreement with VASP.", "The gap in r²SCAN is usually too narrow, but the 4f levels that are left out, above all Pr's and Tb's, can really lie inside a wide gap, and make the real one narrower still."], "caution": "Some of these results are doubtful; see the notes after them.", "structure": {"cell": {"a": 6.975, "b": 7.435, "c": 11.295, "alpha": 106.49, "beta": 106.85, "gamma": 92.25}, "sites": [["Nd", "2i", 0.1032, 0.3577, 0.2319], ["Nd", "2i", 0.1428, 0.1256, 0.731], ["Mo", "2i", 0.2343, 0.8191, 0.1341], ["Mo", "2i", 0.2745, 0.5895, 0.6314], ["O", "2i", 0.109, 0.021, 0.1794], ["O", "2i", 0.1246, 0.6628, 0.1994], ["O", "2i", 0.1635, 0.7932, 0.6972], ["O", "2i", 0.1761, 0.7326, 0.9652], ["O", "2i", 0.1815, 0.509, 0.4612], ["O", "2i", 0.19, 0.4295, 0.7025], ["O", "2i", 0.4629, 0.3683, 0.3218], ["O", "2i", 0.4957, 0.8685, 0.2066], ["Br", "2i", 0.2449, 0.0338, 0.4827], ["Br", "2i", 0.3056, 0.288, 0.0196]], "relaxed_in": "r²SCAN", "starting_structure": "a calculated one from the Materials Project"}, "values": {"host_band_gap_eV": 3.06, "stable_charges": [0, -1], "further_charges_may_be_stable": true, "transition_levels": [{"charges": "0/-1", "above_valence_band_eV": null, "below_conduction_band_eV": null}]}, "ground_state": {"method": "r²SCAN", "program": "our DFT code", "energy_above_hull_meV_per_atom": 0, "magnetic_order_without_4f_moments": "none"}, "notes_on_the_results": {"notes": ["Charges from +3 to −1 were calculated, in a supercell of 56 atoms whose images lie 10.0 Å apart. There, at one mean-value k-point, away from Γ, VASP relaxed 18 defect structures with PBEsol, and then, with r²SCAN, the best at each charge that the defect held. A relaxation stops, often at its first step in the second functional, once it is predicted to gain under 4 meV more in the first or 8 meV in the second, and that gain is counted. One that runs out of steps may have up to 50 meV left. The size correction (after Kumagai and Oba) uses a static permittivity of 8.5 to 10.4 by axis. Of three sites it is on the one that is lowest at a charge of −1, by 0.24 and 0.32 eV in PBEsol. Its other charges were started only there, and on another site its levels may differ. Of the eight sites that O has, only three were calculated.", "VASP then ran HSE06 on two of the defect's structures and on the perfect cell, with the atoms held. Those are the states that were stable in r²SCAN or might become so, and the hybrid hasn't tested any other charge. The valence-band top is the perfect cell's highest level, moved by r²SCAN's step from its k-point to the true top, and the gap of 3.1 eV is HSE06's by our DFT code. The 4f electrons of Nd are held in the core, so any band edge, level or trapping that they would bring is left out.", "As the Fermi level rises through the gap, the defect's charge goes from 0 to −1. (0/−1) isn't settled: at a charge of 0, the study in r²SCAN, with self-interaction taken out, traps its hole, and the hybrid binds it less than that study does, and by under 0.6 eV if at all, on a structure from that study. It isn't known whether the defect can turn positive.", "Counting from the valence-band top, the study from r²SCAN's energies, in the same gap, has (0/−1) at 1.12 eV. That study's energy at a charge of 0 isn't plain r²SCAN's, whose self-interaction tends to spread a carrier. The trapped hole's energy is taken from its orbital, as calculated in the same structure without that carrier.", "At a charge of −1, it has 1 Mo at 1.74 Å and 1 Nd at 2.39 Å, where O had 1 Mo at 1.78 Å and 1 Nd at 2.39 Å.", "At a charge of −1, HSE06 leaves a force of 0.9 eV/Å, net of any in the perfect cell, on an atom, so that state might gain up to some tenths of an eV by relaxing. With self-interaction taken out, the study in r²SCAN traps a hole 1.12 eV from the valence-band top, at a charge of 0. Methods can differ by half an eV or more on such a carrier, even on one structure.", "These further numbers aren't settled. A state at a charge of 0 isn't counted, since a carrier is bound less than in r²SCAN with its self-interaction taken out. If it is counted, then by HSE06's own states, at 0 and −1, (0/−1) lies 0.48 eV above the valence-band top.", "No starting structure put a second hole into the first one's distortion, so a state with two may lie lower than any here, which would deepen its level or add one.", "Another form of this crystal is 2 meV per atom lower, so this one may be unstable to a distortion that this supercell can't hold."]}, "run_times": {"this_property": ["Our DFT code, r²SCAN single point (28 atoms, 24 k-points): 8 s on 16 vCPUs (AMD EPYC).", "Our DFT code, HSE06 single point with band energies (28 atoms, 24 k-points, bands at 3 k-points): 5.3 min on 32 vCPUs (Intel Xeon).", "Our DFT code, r²SCAN single point with band energies (28 atoms, 48 k-points, bands at 4 k-points): 14 s on 16 vCPUs (AMD EPYC).", "Our DFT code, r²SCAN DFPT Γ-point phonons, permittivity and Born charges with their ground state (28 atoms, 36 k-points, 144-point k-mesh for the field's response in a reduced basis): 98 min on 16 vCPUs (AMD EPYC).", "pydefect, finite-size charge corrections, 27 runs: 2 to 3 s each on 4 vCPUs, summing to 60 s.", "Its runs, timed or not, include those on the perfect crystal, and the semilocal search for the defect's structures."]}}